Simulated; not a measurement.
{"formula": "HfRhAl", "space_group": "Pnma", "property": "relaxed structure and formation energy", "method": {"name": "r²SCAN", "program": "dft", "known_error": "On alloys and other crystals with few anions or none in our tests, it missed measured formation enthalpies by 0.05 eV per atom and volumes by 1.5% on average. Its competing phases and elements may have used any of our builds. Put on one zero, their energies agreed within 0.13 meV per atom in nine of ten, but about one magnetic run in fifty ended in another state."}, "notes": ["A learned potential took the relaxation's first steps, and DFT finished it. No distortion of lower symmetry was looked for, except any that an order of spins or orbitals brings, so the crystal may be unstable against one.", "The values with spin–orbit coupling rest on a further run, with no atom moved. All the others leave it out.", "The hull is built from a list of measured and predicted phases of these elements, in the same method. Most of those were relaxed by a learned potential and then loosely by DFT, which in a few left the potential's cell as it was.", "In our tests the cohesive energies of 22 transition metals missed by 0.4 eV per atom on average, and a compound carries its elements' errors in proportion.", "The states at the Fermi level are averaged over about 0.1 eV.", "The formation energy is relative to hcp Hf, fcc Rh and fcc Al."], "structure": {"cell": {"a": 6.604, "b": 4.27, "c": 7.156}, "sites": [["Hf", "4c", 0.0124, 0.25, 0.194], ["Rh", "4c", 0.3386, 0.25, 0.943], ["Al", "4c", 0.2092, 0.25, 0.6134]], "relaxed_in": "r²SCAN", "before_relaxation": {"source": "a calculated one from the Open Quantum Materials Database", "space_group": "Pnma", "cell": {"a": 6.636, "b": 4.295, "c": 7.173}, "sites": [["Hf", "4c", 0.0125, 0.25, 0.1932], ["Rh", "4c", 0.3375, 0.25, 0.9421], ["Al", "4c", 0.21, 0.25, 0.6116]]}}, "values": {"formation_energy_eV_per_atom": -0.863, "energy_above_hull_meV_per_atom": 50, "cohesive_energy_eV_per_atom": 5.99, "band_gap_eV": 0.0, "states_at_fermi_level_per_eV_per_atom": 0.37, "unenhanced_sommerfeld_coefficient_mJ_per_K2_per_mol_of_atoms": 0.86, "density_g_per_cm3": 10.15, "volume_Å3_per_atom": 16.82, "magnetic_order": "none", "formation_energy_with_spin_orbit_eV_per_atom": -0.864, "band_gap_with_spin_orbit_eV": 0.0, "states_at_fermi_level_with_spin_orbit_per_eV_per_atom": 0.36, "dimensions_of_bonding": 3, "is_polar": false, "nearest_neighbours_Å": {"Rh–Al": 2.48, "Hf–Rh": 2.8}, "neighbours": {"Hf": "6 Rh at 2.80 to 3.30 Å, 6 Al at 2.88 to 3.27 Å and 4 Hf (2 at 3.40 and 2 at 3.51 Å)", "Rh": "4 Al (3 at 2.48 and 1 at 2.51 Å), 6 Hf at 2.80 to 3.30 Å and 2 Rh at 3.13 Å", "Al": "4 Rh (3 at 2.48 and 1 at 2.51 Å) and 6 Hf at 2.88 to 3.27 Å"}, "shortest_distances_of_other_pairs_Å": {"Al–Al": 3.84}, "lowest_mixture_of_other_formulas": [{"formula": "Hf2RhAl3", "space_group": "P6_3/mmc", "share_of_atoms": 0.5, "formation_energy_eV_per_atom": -0.742, "structure_is_from": "Alexandria"}, {"formula": "Rh2HfAl", "space_group": "I4/mmm", "share_of_atoms": 0.333, "formation_energy_eV_per_atom": -1.094, "structure_is_from": "OQMD"}, {"formula": "HfRh", "space_group": "Cmcm", "share_of_atoms": 0.167, "formation_energy_eV_per_atom": -0.946, "structure_is_by_analogy": true}], "energy_above_that_mixture_meV_per_atom": 30}, "notes_on_the_results": {"notes": ["The crystal lies 50 meV per atom above another structure of this formula, one from our own calculations in space group Pnma too but with its atoms arranged differently. That structure has a formation energy of −0.913 eV per atom and 16.8 Å³ per atom, and is listed with 12 atoms in its primitive cell. On its own mesh of k-points, that structure's gap is zero in r²SCAN.", "No lower state came from starting with parallel or opposed spins."]}, "run_times": {"relaxation_and_ground_state": ["The learned potential PET-MAD, first guess at the structure, which DFT may not use (12 atoms): 10 s on 4 vCPUs (AMD EPYC).", "r²SCAN single point, 8 runs (12 atoms): from 14 s (168 k-points, light settings) to 56 s (168 k-points, spin-polarised, light settings) on 4 vCPUs (Intel Xeon), summing to 4.2 min.", "r²SCAN single point, 4 runs: from 17 s (12 atoms, 168 k-points, spin-polarised, light settings) to 59 s (24 atoms, 96 k-points, spin-polarised, light settings) on 16 vCPUs (Intel Xeon), summing to 2.0 min.", "r²SCAN relaxation (12 atoms, 180 k-points, 6 steps): 13 s on 16 vCPUs (Intel Xeon).", "r²SCAN single point with band energies (12 atoms, 224 k-points, bands at 209 k-points): 13 s on 16 vCPUs (Intel Xeon).", "r²SCAN single point with density of states (12 atoms, 108 k-points, 864-point k-mesh for the density of states): 25 s on 16 vCPUs (Intel Xeon).", "r²SCAN+SOC single point with density of states (12 atoms, 108 k-points, 864-point k-mesh for the density of states): 47 s on 16 vCPUs (Intel Xeon).", "Together these used 76 vCPU-minutes."]}}